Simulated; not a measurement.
{"formula": "NiAs2", "space_group": "Pnnm", "property": "Bader charges", "method": {"name": "r²SCAN, with Bader's analysis of the density", "program": "our DFT code", "known_error": "In our tests on over 100 crystals, our DFT code's and VASP's mean charges of an element differed by 0.01 e in the median, and by about 0.3 e at most, in perchlorates, where our DFT code's match a calculation with all the electrons."}, "notes": ["A Bader charge is not an oxidation state: in a salt it's usually smaller, and in an alloy it also counts how the atoms share the space.", "Our own script averages the atoms' charges, and gives any maximum of the density on a bond between two like atoms of a non-metal or metalloid to those atoms.", "Electrons between the atoms, as in an electride, count as an atom's unless the density has a maximum there."], "values": {"mean_charges_e": {"Ni": 0.09, "As": -0.04}, "mean_basin_volumes_Å3": {"Ni": 11.6, "As": 18.6}}, "structure": {"cell": {"a": 4.757, "b": 5.772, "c": 3.553}, "sites": [["Ni", "2a", 0, 0, 0], ["As", "4g", 0.2044, 0.3703, 0]], "relaxed_in": "r²SCAN", "starting_structure": "a measured one from the Crystallography Open Database"}, "ground_state": {"method": "r²SCAN", "program": "our DFT code", "energy_above_hull_meV_per_atom": 0, "magnetic_order": "none"}, "run_times": {"this_property": ["Our DFT code, r²SCAN single point with Bader charges (6 atoms, 924 k-points): 14 s on 4 vCPUs (AMD EPYC)."]}}